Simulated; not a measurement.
{"formula": "In3AlN4", "space_group": "Cm", "property": "point defect", "of": {"defect": "Mg on In's site", "site": ["In", "2a", 0, 0, 0]}, "method": {"name": "HSE06 supercell at one k-point, with the atoms held where r²SCAN left them after a search in PBEsol, and corrected for its size", "program": "VASP 6.6.1, with our DFT code for the band gap and the permittivities, and pydefect 0.10.1 for the correction", "known_error": "Only two deep acceptors' levels were checked, which were 0.06 and 0.13 eV deeper than measured; it binds localised holes less deeply than our study in r²SCAN, by up to 2 eV in the widest gaps."}, "notes": ["Only the nearest neighbours are listed, so longer bonds may be left out."], "structure": {"cell": {"a": 12.596, "b": 3.421, "c": 5.952, "beta": 117.86}, "sites": [["In", "2a", 0, 0, 0], ["In", "2a", 0.2424, 0, 0.9055], ["In", "2a", 0.4867, 0, 0.4897], ["Al", "2a", 0.7442, 0, 0.4169], ["N", "2a", 0.1964, 0, 0.2227], ["N", "2a", 0.4326, 0, 0.0973], ["N", "2a", 0.6818, 0, 0.6555], ["N", "2a", 0.9157, 0, 0.5901]], "relaxed_in": "r²SCAN", "starting_structure": "an ordered model of a disordered alloy, made by putting other elements into a structure from the Materials Project or the Crystallography Open Database and relaxing it with the learned potential PET-OMat"}, "values": {"host_band_gap_eV": 1.41, "stable_charges": [0, -1], "further_charges_may_be_stable": true, "transition_levels": [{"charges": "0/-1", "above_valence_band_eV": 0.17, "below_conduction_band_eV": 1.24}]}, "ground_state": {"method": "r²SCAN", "program": "our DFT code", "energy_above_hull_meV_per_atom": 69, "magnetic_order": "none"}, "notes_on_the_results": {"notes": ["Charges from +1 to −1 were calculated, in a supercell of 72 atoms whose images lie 10.3 Å apart. There, at one mean-value k-point, away from Γ, VASP relaxed ten defect structures with PBEsol, and then, with r²SCAN, the best at each charge that the defect held. A relaxation stops, often at its first step in the second functional, once it is predicted to gain under 4 meV more in the first or 8 meV in the second, and that gain is counted. One that runs out of steps may have up to 50 meV left. The size correction (after Kumagai and Oba) uses a static permittivity of 11.2 to 12.2 by axis. Of three sites it is on the one that is lowest at a charge of −1, by 0.05 and 0.10 eV in PBEsol. Its other charges were started only there, and on another site its levels may differ.", "VASP then ran HSE06 on two of the defect's structures and on the perfect cell, with the atoms held. Those are the states that were stable in r²SCAN or might become so, and the hybrid hasn't tested any other charge. The valence-band top is the perfect cell's highest level, moved by r²SCAN's step from its k-point to the true top, and the gap of 1.4 eV is HSE06's by our DFT code.", "As the Fermi level rises through the gap, the defect's charge goes from 0 to −1. (0/−1) lies 0.17 eV above the valence-band top and 1.24 eV below the conduction-band bottom. No positive state was found to be stable in the gap (but no starting structure put a second hole into the first one's distortion).", "Counting from the valence-band top, the study from r²SCAN's energies, in the same gap, has (0/−1) at 0.16 eV. That study's energy at a charge of 0 isn't plain r²SCAN's, whose self-interaction tends to spread a carrier. The trapped hole's energy is taken from its orbital, as calculated in the same structure without that carrier.", "At a charge of −1, it has 4 N at 2.02 to 2.15 Å, where In had 4 N at 2.11 to 2.19 Å. At a charge of 0, with one unpaired electron and 67% of the atoms' spin on one N, it has 4 N at 2.00 to 2.38 Å, where In had 4 N at 2.11 to 2.19 Å.", "The remaining notes are on the crystal's structure and ground state.", "At its size, the gap in r²SCAN is typically 20 to 40% too narrow, by our tests, and can be under half the real one."]}, "run_times": {"this_property": ["Our DFT code, r²SCAN single point (8 atoms, 80 k-points): 5 s on 4 vCPUs (AMD EPYC).", "Our DFT code, HSE06 single point (8 atoms, 135 k-points): 39 s on 16 vCPUs (AMD EPYC).", "Our DFT code, r²SCAN single point with band energies (8 atoms, 225 k-points, bands at 4 k-points): 9 s on 4 vCPUs (AMD EPYC).", "Our DFT code, r²SCAN DFPT Γ-point phonons, permittivity and Born charges with their ground state (8 atoms, 384 k-points, 384-point k-mesh for the density and further k-points of its own for the field's response): 61 s on 16 vCPUs (AMD EPYC).", "pydefect, finite-size charge corrections, 17 runs: 2 to 3 s each on 4 vCPUs (Intel Xeon), summing to 38 s.", "Its runs, timed or not, include those on the perfect crystal, and the semilocal search for the defect's structures."]}}